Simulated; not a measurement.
{"formula": "WSe2", "space_group": "P6_3/mmc", "property": "the electronic and static permittivities, Born charges and optical vibrations at Γ", "method": {"name": "the dielectric response, starting from the crystal as relaxed in r²SCAN+D4", "program": "our DFT code", "run_in": "r²SCAN+D4", "as_run": ["Our DFT code calculated the response to a field by perturbation theory in r²SCAN, and the vibrations at Γ from displacements in r²SCAN+D4, for the relaxed crystal."], "by_quantity": ["birefringence: r²SCAN, of the electrons alone, at long wavelengths; in size", "electronic permittivity: r²SCAN", "refractive index: r²SCAN, of the electrons alone, at long wavelengths"], "in_general": "Perturbation theory gives the electronic permittivity and, except in most magnets, the Born charges. Where it can't take the ground state's functional, another stands in. Harmonic vibrations give the ions' part. Against measurements, r²SCAN's electronic permittivity was typically 5% off (HSE06's 2%), at worst 31% high or 66% low, and the top frequency 3%. Across 120 crystals, r²SCAN's static permittivity was typically 4% off below 20, and 21% above. Our DFT code gives the electrons' response and force constants. A repeat uses VASP. Our own scripts take slopes where runs give only forces or Berry phases, impose symmetry and sum rules, find the modes, and apply Gonze and Lee's formulas."}, "notes": ["Our DFT code calculated the response to a field by perturbation theory in r²SCAN, and the vibrations at Γ from displacements in r²SCAN+D4, for the relaxed crystal."], "structure": {"cell": {"a": 3.303, "c": 13.226}, "sites": [["W", "2c", "1/3", "2/3", 0.25], ["Se", "4f", "1/3", "2/3", 0.6242]], "relaxed_in": "r²SCAN+D4", "starting_structure": "a measured one from the Crystallography Open Database"}, "values": {"electronic_permittivity": "11.6 (in r²SCAN)", "static_permittivity": 11.7, "refractive_index": "3.406 (in r²SCAN)", "birefringence": "1.307 (in r²SCAN)", "lowest_optical_vibration_at_Γ_in_cm⁻¹": 20, "highest_vibration_at_Γ_without_the_longitudinal_shift_in_cm⁻¹": 310, "highest_vibration_at_Γ_with_the_longitudinal_shift_in_cm⁻¹": 310}, "notes_on_the_results": {"notes": ["Electronic permittivity ε∞, with the ions held: 14.33 in the plane of a and b and 6.14 along c, with a mean of 11.60. Well below the gap and above the vibrations, the mean gives a refractive index of 3.406, and the birefringence is 1.307, with the lower index for a field along c.", "Born charges in e, as means over directions: W −0.91 (principal values −1.08, −1.08 and −0.57), Se +0.45.", "Static permittivity, with the ions free and the cell held: 14.5 in the plane of a and b and 6.17 along c, with a mean of 11.7. Of the 0.13 that the ions add to the mean, 0.12 comes from the vibration at 248 cm⁻¹ (kinetic energy 54% Se and 46% W) and 0.01 from that at 308 cm⁻¹ (54% Se and 46% W). The polar vibrations' mean frequency, weighted by what each adds and taken over inverse squares, is 252 cm⁻¹.", "Optical vibrations at Γ, without the longitudinal shift, in cm⁻¹: 20 (×2), 35, 175 (×2), 176 (×2), 248 (×2), 248* (×2), 251, 255, 308*, 310. Those marked * are infrared-active. The lowest one's kinetic energy is 54% W and 46% Se, and the highest one's 55% Se and 45% W. With the field that a long polar wave brings, the polar vibrations reach 309 cm⁻¹ at most, so the highest frequency is still the 310 of one that isn't polar."]}, "run_times": {"this_calculation": ["Our DFT code, r²SCAN+D4 finite-difference Γ-point phonons with their ground state (6 atoms, 128 k-points): 54 s on 4 vCPUs (Intel Xeon).", "Our DFT code, r²SCAN DFPT permittivity and Born charges with their ground state (6 atoms, 128 k-points, 128-point k-mesh for the density and further k-points of its own for the field's response): 51 s on 4 vCPUs (Intel Xeon).", "Together these used 7.0 vCPU-minutes."]}}